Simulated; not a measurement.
{"formula": "RbFeCr2O8", "space_group": "Pnma", "property": "Bader charges", "method": {"name": "r²SCAN+U (U = 2.5 eV on Fe and 1 eV on Cr), with Bader's analysis of the density", "program": "our DFT code", "known_error": "In our tests on over 100 crystals, our DFT code's and VASP's mean charges of an element differed by 0.01 e in the median, and by about 0.3 e at most, in perchlorates, where our DFT code's match a calculation with all the electrons."}, "notes": ["Sites are numbered by element in the order of the structure's list, and are given only where an element's atoms differ by 0.05 e or more.", "A Bader charge is not an oxidation state: in a salt it's usually smaller, and in an alloy it also counts how the atoms share the space.", "Our own script averages the atoms' charges, and gives any maximum of the density on a bond between two like atoms of a non-metal or metalloid to those atoms.", "The remaining notes are on the crystal's structure and ground state.", "In our tests on oxides, the gap in r²SCAN with a U missed measured ones by 0.5 eV on average, and was about as often too wide as too narrow.", "r²SCAN+U can choose the wrong magnetic order, or give one to a crystal that really has none."], "values": {"mean_charges_e": {"Rb": 0.91, "Fe": 2.04, "Cr": 2.21, "O": -0.92}, "charges_of_unlike_sites_e": {"O1": -0.93, "O2": -0.98, "O3": -0.76, "O4": -0.82, "O5": -0.97, "O6": -0.97}, "mean_basin_volumes_Å3": {"Rb": 25.8, "Fe": 7.4, "Cr": 7.2, "O": 15.9}}, "structure": {"cell": {"a": 14.593, "b": 5.467, "c": 8.803}, "sites": [["Rb", "4c", 0.1221, 0.25, 0.0487], ["Fe", "4c", 0.1576, 0.25, 0.506], ["Cr", "4c", 0.3373, 0.25, 0.2545], ["Cr", "4c", 0.4359, 0.25, 0.8155], ["O", "4c", 0.0298, 0.25, 0.5822], ["O", "4c", 0.2862, 0.25, 0.4239], ["O", "4c", 0.4448, 0.25, 0.28], ["O", "4c", 0.4594, 0.25, 0.6379], ["O", "8d", 0.1259, 0.5029, 0.3536], ["O", "8d", 0.1941, 0.5041, 0.6576]], "relaxed_in": "r²SCAN+U (U = 2.5 eV on Fe and 1 eV on Cr)", "starting_structure": "a calculated one from the Materials Project"}, "ground_state": {"method": "r²SCAN+U", "program": "our DFT code", "energy_above_hull_meV_per_atom": 0, "magnetic_order": "antiferromagnetic"}, "run_times": {"this_property": ["Our DFT code, r²SCAN+U single point with Bader charges (48 atoms, 60 k-points, spin-polarised): 2.5 min on 16 vCPUs (AMD EPYC)."]}}